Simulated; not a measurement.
{"formula": "LiAlSiO4", "space_group": "R3", "property": "second-order optical susceptibility", "method": {"name": "r²SCAN perturbation theory to third order, for the electrons at low frequency with the ions held", "program": "The DFT code, with our own scripts for the figures over directions", "known_error": "In our tests on 17 crystals with gaps over 1.5 eV in r²SCAN, a main entry was typically 15% from the one measured with infrared light and at worst 3 times it, in NaNO₂, and small entries were far rougher."}, "notes": ["The response has local fields but no excitons, and keeps r²SCAN's own gap, which is about 5.9 eV on its k-mesh, though a mesh can miss the band edges.", "d is half of χ⁽²⁾, in Voigt's notation with x along a and z along c. Symmetry, and Kleinman's at low frequency, gives the entries that aren't listed, and all change sign in the inverted crystal.", "A powder's d is Kurtz and Perry's root mean square over orientations, which ignores phase matching. The largest d is a size, without its sign.", "Miller's ratio is the powder's d over the cube of the mean linear susceptibility.", "The remaining notes are on the crystal's structure and ground state.", "The gap in r²SCAN is typically 20 to 30% too narrow, by our tests."], "structure": {"cell": {"a": 13.473, "c": 8.986}, "sites": [["Li", "9b", 0.0168, 0.2061, 0], ["Li", "9b", 0.1438, 0.6869, 0.164], ["Al", "9b", 0.0177, 0.2147, 0.3317], ["Al", "9b", 0.1362, 0.6783, 0.4983], ["Si", "9b", 0.0111, 0.2091, 0.6662], ["Si", "9b", 0.1365, 0.6829, 0.8327], ["O", "9b", 0.0107, 0.3417, 0.3321], ["O", "9b", 0.0116, 0.6745, 0.8329], ["O", "9b", 0.0673, 0.2009, 0.5085], ["O", "9b", 0.0865, 0.2098, 0.807], ["O", "9b", 0.1036, 0.216, 0.1848], ["O", "9b", 0.1996, 0.7335, 0.6727], ["O", "9b", 0.2138, 0.7623, 0.9708], ["O", "9b", 0.2156, 0.1173, 0.683]], "relaxed_in": "r²SCAN", "starting_structure": "a measured one from the Crystallography Open Database"}, "values": {"powder_d_pm_per_V": 0.02, "largest_d_with_pump_and_harmonic_polarised_alike_pm_per_V": 0.02, "light_polarised_for_that_d": "at θ = 77° from z and φ = −26° from x", "d_pm_per_V": {"d22": 0.02, "d33": -0.01, "d31": 0.01, "d11": 0.0}, "refractive_indices_for_light_polarised": {"across c": 1.572, "along c": 1.584}, "miller_ratio_pm_per_V": 0.005}, "measured": ["Measured: refractive index 1.572 (for visible light polarised in the basal plane).", "Measured: refractive index 1.586 (for visible light polarised along c)."], "ground_state": {"method": "r²SCAN", "program": "dft", "energy_above_hull_meV_per_atom": 0, "magnetic_order": "none"}, "run_times": {"this_property": ["r²SCAN DFPT Raman tensors and χ⁽²⁾ with their ground state (42 atoms, 2×2×2 k-mesh, 3×3×3 k-mesh for the density and further k-points of its own for the field's response): 98 s on 16 vCPUs (Intel Xeon)."]}}